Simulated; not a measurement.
{"formula": "CuAsTe", "space_group": "Pnma", "property": "optical response and colour of a metal", "method": {"name": "r²SCAN", "program": "dft", "known_error": "In our tests on 21 metals, its reflectance near 633 nm missed the measured one by 4 percentage points in the median, but by 19 to 28 in copper, TiN and AuAl₂, and in an earlier test by 38 in VN."}, "notes": ["The spectrum is that of independent particles, without local fields or spin–orbit coupling. The free electrons' damping isn't calculated, but taken as 0.1 eV. The transitions between bands are smeared by 0.1 eV, and their lifetimes, which would smooth peaks and dips, are left out.", "A reflectance is a flat surface's at normal incidence, and the colour is that of its mirror reflection in daylight. They and ε are means over polarisations. The film is free-standing and has that mean ε, and the sunlight is AM1.5G. The sphere is far smaller than the wavelength, and a value for a range is a mean over photon energy.", "r²SCAN puts the filled d bands of Cu too high, so any transitions from them begin too low, in a true metal by some tenths of an eV.", "The lowest plasmon is taken as the first energy at which ε₁ rises through zero with an ε₂ under 2, or under 5 if that zero is sharp. The strongest peak of energy loss can lie far higher. Over 8 eV ε₁ often grazes zero, so the plasmon can be many eV wide, and another zero could have counted. Its energy hasn't been tested against measurement.", "The remaining notes are on the crystal's structure and ground state.", "r²SCAN puts Cu's and Ag's filled d levels too high, so such a compound's gap is typically 0.6 to 1.1 eV too narrow, and can close."], "structure": {"cell": {"a": 12.345, "b": 4.21, "c": 5.704}, "sites": [["Cu", "4c", 0.1635, 0.25, 0.1125], ["As", "4c", 0.0173, 0.25, 0.3758], ["Te", "4c", 0.3353, 0.25, 0.3639]], "relaxed_in": "r²SCAN", "starting_structure": "a calculated one from the Materials Project"}, "values": {"unscreened_plasma_energy_of_free_electrons_eV": 1.79, "least_unscreened_plasma_energy_over_polarisations_eV": 1.72, "polarisation_of_plasmon_and_onset": "none, as they are those of the mean ε", "lowest_plasmon_eV": 17.03, "interband_onset_eV": null, "reflectance_percent": {"450 nm": 40, "550 nm": 39, "633 nm": 40, "650 nm": 39}, "permittivity_at_633_nm": {"ε1": 9.7, "ε2": 12}, "interband_ε2": {"0.5 eV": 21, "0.75 eV": 13, "1 eV": 13, "1.25 eV": 11, "1.5 eV": 11, "2 eV": 12, "3 eV": 13, "5 eV": 8.9}, "colour_CIELAB": {"L*": 69, "a*": 1, "b*": 0, "C*": 1}, "sunlight_absorbed_by_an_opaque_piece_percent": 59, "daylight_through_a_10_nm_film_percent": 34, "width_of_hyperbolic_range_eV": 0.0, "absorption_of_a_small_sphere_in_water_um2_per_um3": {"400 to 700 nm": 13, "700 to 1350 nm": 5.7}, "mean_interband_ε2_from_800_to_2500_nm": 13}, "ground_state": {"method": "r²SCAN", "program": "dft", "energy_above_hull_meV_per_atom": 0, "magnetic_order": "none"}, "notes_on_the_results": {"notes": ["The free electrons' plasma energy is 1.79 eV (1.7 along a, 1.9 along b and 1.8 along c). The mean ε₁ first rises through zero at 0.53 eV, but with an ε₂ of 21 that is too damped to count as a plasmon. The lowest zero that is sharp, or has little loss, is the plasmon at 17.03 eV.", "Up to 8 eV, the mean ε₂ of the transitions between bands has local peaks of 14 at 3.0 eV and 10 at 5.3 eV. It is already over 1 at 0.3 eV, the lowest energy that is looked at, so no onset is given. A clear window, in which it stays under 1 just above the plasmon, is looked for only where the plasmon lies under 5 eV.", "At 633 nm, depending on the polarisation, it reflects 42% along a, 37% along b and 40% along c, a contrast of 5 points.", "Between 0.5 and 5 eV, a small sphere of it in water absorbs with its most prominent peak at 4.23 eV, where its cross-section for each volume is 44 μm² per μm³ and ε is −0.56 + 6.6i for the polarisation that absorbs most. The sphere's plasmon needs ε₁ near −3.5 and a small ε₂.", "From 5.05 eV to 6.18 eV, ε₁ is negative for one polarisation and positive for another, and that is the widest of several such stretches. But to count as hyperbolic it has to be larger in size than ε₂ in both, and no such range is 0.05 eV wide. Within that stretch it comes nearest at 5.76 eV, where ε is −2.8 + 9.1i along a, −0.39 + 6.3i along b and 1.5 + 7.8i along c."]}, "run_times": {"this_property": ["r²SCAN single point with independent-particle optics (12 atoms, 210 k-points, 83 empty bands): 45 min on 4 vCPUs (AMD EPYC)."]}}